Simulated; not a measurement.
{"formula": "CoPtSe4", "space_group": "C2/m", "property": "one free layer's structure and bands, and the energy to peel it off the crystal", "method": {"name": "r²SCAN+rVV10", "program": "dft", "known_error": "In our tests its exfoliation energies lay within the wide scatter of measurements for three crystals and 35% under the one measurement for a fourth, and of gapless layers only graphene has been compared, whose work function it put 0.3 eV too low."}, "notes": ["Energies are for each Å² that the layer has in the crystal.", "The layer's values leave out spin–orbit coupling.", "The shortest contact between the crystal's layers is Se–Se.", "The layer was relaxed with about 14 Å of vacuum between its images, keeping its symmetry, and wasn't tested for distortions or unstable vibrations. Its cell is converged to about 0.3% by its stress, with any steps made between relaxations in fixed cells.", "The space group and the ground state are the bulk crystal's, as are the sizes of the errors in the later notes, though their warnings about the method hold for the layer too."], "caution": "Some of these results are doubtful; see the notes after them.", "values": {"exfoliation_energy_meV_per_Å2": 39.5, "exfoliation_energy_meV_per_atom": 150, "exfoliation_energy_from_a_better_stacking_meV_per_Å2": 40.3, "layer_band_gap_eV": 0.0, "layer_states_at_fermi_level_per_eV_per_atom": 0.56, "layer_work_function_eV": 5.76, "layer_magnetic_order": "none", "layer_thickness_between_outermost_nuclei_Å": 2.77, "layer_strain_when_freed_percent": {"least": -4.0, "greatest": -3.5}, "layer_spacing_in_the_crystal_Å": 5.03, "shortest_contact_between_layers_Å": 3.2}, "structure": {"free_layer": {"layer_group_in_its_standard_setting": "p2/m11", "cell": {"a": 3.48, "b": 6.079, "gamma": 90.0}, "columns": ["element", "x", "y", "height_Å"], "atoms": [["Co", 0.0, 0.0, 0.0], ["Pt", 0.5, 0.5, 0.0], ["Se", 0.0, 0.685, -1.383], ["Se", 0.5, 0.1529, -1.345], ["Se", 0.5, 0.8471, 1.345], ["Se", 0.0, 0.315, 1.383]], "relaxed_in": "r²SCAN+rVV10"}, "bulk_crystal": {"cell": {"a": 11.855, "b": 3.623, "c": 6.297, "beta": 121.98}, "sites": [["Co", "2a", 0, 0, 0], ["Pt", "2d", 0, 0.5, 0.5], ["Se", "4i", 0.1257, 0, 0.4428], ["Se", "4i", 0.3777, 0, 0.0315]], "relaxed_in": "r²SCAN+rVV10", "starting_structure": "a calculated one from the Alexandria database"}}, "ground_state": {"method": "r²SCAN+rVV10", "program": "dft", "energy_above_hull_meV_per_atom": 27, "magnetic_order": "none"}, "notes_on_the_results": {"notes": ["By an estimate from runs of rigid layers, the crystal would gain 0.8 meV/Å² by sliding its layers to another stacking."]}, "run_times": {"this_property": ["r²SCAN+rVV10 single point, 10 runs (6 atoms): from 19 s (135 k-points, spin-polarised, cell with vacuum) to 31 s (1,755 k-points) on 16 vCPUs (AMD EPYC), summing to 4.3 min.", "r²SCAN+rVV10 single point, 2 runs (6 atoms, cell with vacuum): 22 s (135 k-points) and 25 s (144 k-points) on 4 vCPUs (AMD EPYC).", "r²SCAN+rVV10 relaxation in a fixed cell, 9 runs (6 atoms, 135 k-points, cell with vacuum): from 10 s (4 steps) to 41 s (spin-polarised, 6 steps) on 16 vCPUs (AMD EPYC), summing to 3.5 min.", "r²SCAN+rVV10 single point with band energies (6 atoms, 144 k-points, bands at 187 k-points, cell with vacuum): 13 s on 16 vCPUs (AMD EPYC).", "Together these used 2.2 vCPU-hours."]}}